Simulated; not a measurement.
{"formula": "BaZr2S4", "space_group": "Cmcm", "property": "relaxed structure and formation energy", "method": {"name": "r²SCAN", "program": "dft", "known_error": "On compounds other than oxides and halides in our tests, it missed measured formation enthalpies by 0.06 eV per atom and volumes by 1.6% on average. Its competing phases and elements may have used any of our builds. Put on one zero, their energies agreed within 0.13 meV per atom in nine of ten, but about one magnetic run in fifty ended in another state."}, "notes": ["A learned potential took the relaxation's first steps, and DFT finished it. No distortion of lower symmetry was looked for, except any that an order of spins or orbitals brings, so the crystal may be unstable against one.", "The hull is built from a list of measured and predicted phases of these elements, in the same method. Most of those were relaxed by a learned potential and then loosely by DFT, which in a few left the potential's cell as it was.", "In our tests the cohesive energies of 22 transition metals missed by 0.4 eV per atom on average, and a compound carries its elements' errors in proportion.", "The states at the Fermi level are averaged over about 0.1 eV.", "A label such as S1 counts that element's sites, in the structure's order.", "The formation energy is relative to bcc Ba, ω-Zr (lower in r²SCAN than its usual form) and orthorhombic S₈.", "Our list of phases has no other structure of this formula, so none was compared."], "values": {"formation_energy_eV_per_atom": -1.992, "energy_above_hull_meV_per_atom": 67, "cohesive_energy_eV_per_atom": 5.6, "band_gap_eV": 0.0, "states_at_fermi_level_per_eV_per_atom": 0.31, "unenhanced_sommerfeld_coefficient_mJ_per_K2_per_mol_of_atoms": 0.74, "density_g_per_cm3": 4.69, "volume_Å3_per_atom": 22.66, "magnetic_order": "none", "dimensions_of_bonding": 3, "is_polar": false, "nearest_neighbours_Å": {"Zr–S": 2.55, "Ba–S": 3.09}, "neighbours": {"Ba": "8 S (2 at 3.09, 4 at 3.11 and 2 at 3.56 Å) [1 more S at 3.82 Å]", "Zr": "6 S (1 at 2.55, 3 at 2.59 and 2 at 2.69 Å) and 1 Zr at 3.40 Å [ZrS₆ octahedron, angles 80 to 99°]", "S1": "4 Zr at 2.59 Å and 2 Ba at 3.56 Å", "S2": "2 Zr at 2.55 Å (154° apart) and 2 Ba at 3.09 Å", "S3": "3 Zr (1 at 2.59 and 2 at 2.69 Å) and 2 Ba at 3.11 Å"}, "shortest_distances_of_other_pairs_Å": {"Ba–Ba": 3.92}, "lowest_mixture_of_other_formulas": [{"formula": "BaZrS3", "space_group": "Pnma", "share_of_atoms": 0.714, "formation_energy_eV_per_atom": -2.139, "structure_is_from": "the Materials Project"}, {"formula": "ZrS", "space_group": "P-6m2", "share_of_atoms": 0.286, "formation_energy_eV_per_atom": -1.859, "structure_is_by_analogy": true}], "energy_above_that_mixture_meV_per_atom": 67}, "structure": {"cell": {"a": 3.92, "b": 12.433, "c": 13.018}, "sites": [["Ba", "4c", 0, 0.1167, 0.25], ["Zr", "8f", 0, 0.3782, 0.0594], ["S", "4a", 0, 0, 0], ["S", "4c", 0, 0.4241, 0.25], ["S", "8f", 0, 0.2621, 0.6056]], "relaxed_in": "r²SCAN", "before_relaxation": {"source": "a calculated one from the Alexandria database", "space_group": "Cmcm", "cell": {"a": 3.934, "b": 12.508, "c": 13.079}, "sites": [["Ba", "4c", 0, 0.1164, 0.25], ["Zr", "8f", 0, 0.3786, 0.0602], ["S", "4a", 0, 0, 0], ["S", "4c", 0, 0.4236, 0.25], ["S", "8f", 0, 0.2618, 0.605]]}}, "notes_on_the_results": {"notes": ["Through its 8 S, Ba shares faces with 2 Ba, edges with 10 Zr, and corners with 2 Ba and 4 Zr. Through its 6 S, Zr shares edges with 5 Ba and 5 Zr, and corners with 2 Ba and 3 Zr (Zr–S–Zr 154 to 180°).", "No lower state came from starting with parallel or opposed spins."]}, "run_times": {"relaxation_and_ground_state": ["The learned potential PET-MAD, first guess at the structure, which DFT may not use (14 atoms): 13 s on 4 vCPUs (AMD EPYC).", "r²SCAN single point, 7 runs (14 atoms): from 11 s (96 k-points, light settings) to 29 s (96 k-points, spin-polarised, light settings) on 4 vCPUs, summing to 2.3 min.", "r²SCAN single point, 4 runs: from 10 s (14 atoms, 324 k-points) to 17 s (28 atoms, 48 k-points, spin-polarised, light settings) on 16 vCPUs (AMD EPYC), summing to 49 s.", "r²SCAN relaxation (14 atoms, 180 k-points, 5 steps): 11 s on 16 vCPUs (AMD EPYC).", "r²SCAN single point with band energies (14 atoms, 180 k-points, bands at 150 k-points): 14 s on 16 vCPUs (AMD EPYC).", "Together these used 30 vCPU-minutes."]}}